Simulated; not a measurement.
{"formula": "K2SiH6", "space_group": "Fm-3m", "property": "effective masses", "method": {"name": "r²SCAN without spin–orbit coupling or phonons, as the bare bands' conductivity masses, averaged over each edge's carriers at 300 K", "program": "The DFT code and BoltzTraP2 26.3.1", "known_error": "In our tests against HSE06 with spin–orbit coupling, r²SCAN's mean masses were 8% off for the electrons of 12 semiconductors and 13% off for the holes of nine, which were mostly too light."}, "notes": ["The distance to the next band is the least at one k-point, among the states within 0.1 eV of the edge.", "The remaining notes are on the crystal's structure and ground state.", "The gap in r²SCAN is typically 20 to 30% too narrow, by our tests."], "structure": {"cell": {"a": 7.755}, "sites": [["K", "8c", 0.25, 0.25, 0.25], ["Si", "4a", 0, 0, 0], ["H", "24e", 0.2068, 0, 0]], "relaxed_in": "r²SCAN", "starting_structure": "a calculated one, made by putting other elements into a structure from the Materials Project or the Crystallography Open Database and relaxing it with the learned potential PET-OMat"}, "values": {"electron_mass_mₑ": 0.45, "electron_density_of_states_mass_mₑ": 0.45, "effective_density_of_conduction_states_at_300_K_per_cm3": 7.6e+18, "conduction_bottom_at": "Γ", "distance_to_the_next_conduction_band_eV": 4.03, "hole_mass_mₑ": 1.3, "hole_density_of_states_mass_mₑ": 2.7, "effective_density_of_valence_states_at_300_K_per_cm3": 1.1e+20, "valence_top_at": "X", "distance_to_the_next_valence_band_eV": 1.06}, "ground_state": {"method": "r²SCAN", "program": "dft", "energy_above_hull_meV_per_atom": 0, "magnetic_order": "none"}, "run_times": {"this_property": ["r²SCAN single point with band energies, 4 runs (9 atoms, 5×5×5 k-mesh): from 4 s (bands at 8 k-points) to 6 s (bands at 105 k-points) on 4 vCPUs, summing to 20 s.", "r²SCAN single point with band energies, 2 runs (9 atoms, 5×5×5 k-mesh, bands at 320 k-points): 4 to 6 s each on 16 vCPUs (AMD EPYC).", "BoltzTraP2, band interpolation and Boltzmann transport (9 atoms, 3 bands, 175 irreducible k-points): 9 s on 4 vCPUs (AMD EPYC).", "Together these used 4.6 vCPU-minutes."]}}